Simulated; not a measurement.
{"formula": "LiInSe2", "space_group": "Pna2_1", "property": "point defect", "of": {"defect": "In on Li's site"}, "method": {"name": "HSE06 supercell at one k-point, with the atoms held where r²SCAN+rVV10 left them after a search in PBEsol, and corrected for its size", "program": "VASP 6.6.1, with our DFT code for the band gap and the permittivities, and pydefect 0.10.1 for the correction"}, "notes": ["Charges from +2 to 0 were calculated, in a supercell of 48 atoms whose images lie 9.9 Å apart. There, at one mean-value k-point, away from Γ, VASP relaxed twelve defect structures with PBEsol, and then, with r²SCAN+rVV10, the best at each charge that the defect held. A relaxation stops, often at its first step in the second functional, once it is predicted to gain under 4 meV more in the first or 8 meV in the second, and that gain is counted. One that runs out of steps may have up to 50 meV left. The size correction (after Kumagai and Oba) uses a static permittivity of 7.5 to 8.4 by axis.", "Only the nearest neighbours are listed, so longer bonds may be left out.", "The remaining notes are on the crystal's structure and ground state.", "The gap in r²SCAN+rVV10 is typically 20 to 30% too narrow, by our tests."], "caution": "Some of these results are doubtful; see the notes after them.", "structure": {"cell": {"a": 7.22, "b": 8.419, "c": 6.824}, "sites": [["Li", "4a", 0.0872, 0.1233, 0], ["In", "4a", 0.0802, 0.6257, 0.0019], ["Se", "4a", 0.0811, 0.6307, 0.3823], ["Se", "4a", 0.0824, 0.121, 0.3722]], "relaxed_in": "r²SCAN+rVV10", "starting_structure": "a calculated one from the Materials Project"}, "values": {"host_band_gap_eV": 2.66, "stable_charges": [2, 1, 0], "further_charges_may_be_stable": true, "transition_levels": [{"charges": "+2/+1", "above_valence_band_eV": 2.0, "below_conduction_band_eV": 0.65}, {"charges": "+1/0", "above_valence_band_eV": 2.04, "below_conduction_band_eV": 0.61}]}, "ground_state": {"method": "r²SCAN+rVV10", "program": "our DFT code", "energy_above_hull_meV_per_atom": 0, "magnetic_order": "none"}, "notes_on_the_results": {"notes": ["VASP then ran HSE06 on four of the defect's structures and on the perfect cell, with the atoms held. Those are the states that were stable in r²SCAN or might become so, and the hybrid hasn't tested any other charge. The valence-band top is the perfect cell's highest level, moved by r²SCAN's step from its k-point to the true top, and the gap of 2.7 eV is HSE06's by our DFT code.", "As the Fermi level rises through the gap, the defect's charge goes from +2 to +1, then 0. (+2/+1) lies 2.00 eV above the valence-band top and 0.65 eV below the conduction-band bottom. (+1/0) lies 2.04 eV above the valence-band top and 0.61 eV below the conduction-band bottom. No negative state was found to be stable in the gap.", "Counting from the valence-band top, the study from r²SCAN+rVV10's energies, in the same gap, has (+2/+1) at 1.69 eV; (+1/0) unsettled at 2.17 eV. That study's energy at a charge of +1 isn't plain r²SCAN's, whose self-interaction tends to spread a carrier. The trapped electron's energy is taken from its orbital, as calculated in the same structure without that carrier. Not all of that study's levels are settled.", "At a charge of +2, it has 4 Se at 2.59 Å, where Li had 4 Se at 2.54 Å. At a charge of +1, with one unpaired electron and 40% of the atoms' spin on one In, it has 4 Se at 2.77 Å, where Li had 4 Se at 2.54 Å. At a charge of 0, it has 4 Se at 2.85 to 3.20 Å and 1 In at 3.35 Å, where Li had 4 Se at 2.54 Å, and lies 0.8 Å off the site, and one Se atom has moved 1.2 Å away from the defect's site.", "With self-interaction taken out, the study in r²SCAN traps an electron 0.97 eV from the conduction-band bottom, at a charge of +1. Methods can differ by half an eV or more on such a carrier, even on one structure.", "No run was made at a negative charge, since the search stops where PBEsol shows no level of the defect's own for more electrons, so such a state isn't ruled out.", "The charge +1 is stable by only 0.02 eV, which is within this method's error, so it may not be stable at all. HSE06 often makes so wide a gap too narrow, by a few tenths of an eV or, in the widest, by over 2 eV, so levels may lie further from one edge or both than is given, and one just inside the true gap may be missed.", "Another form of this crystal is 1 meV per atom lower, so this one may be unstable to a distortion that this supercell can't hold."], "on_the_method": {"known_error": "This sort of defect wasn't checked systematically, but donors' levels deeper than 0.1 eV were 0.3 eV from measured ones on average, and anion vacancies' 0.5 eV."}}, "run_times": {"this_property": ["Our DFT code, r²SCAN single point, 2 runs (16 atoms): 13 s (24 k-points) and 29 s (96 k-points) on 4 vCPUs (Intel Xeon 6975P-C).", "Our DFT code, r²SCAN single point with band energies, 3 runs (16 atoms): from 15 s (24 k-points, bands at 4 k-points) to 53 s (54 k-points, bands at 4 k-points) on 4 vCPUs (Intel Xeon), summing to 2.0 min.", "Our DFT code, HSE06 single point (16 atoms, 36 k-points): 1.8 min on 16 vCPUs (AMD EPYC).", "Our DFT code, r²SCAN DFPT Γ-point phonons, permittivity and Born charges with their ground state (16 atoms, 36 k-points, further k-points of its own for the field's response): 73 s on 16 vCPUs (AMD EPYC).", "pydefect, finite-size charge corrections, 18 runs: 2 to 3 s each on 4 vCPUs, summing to 42 s.", "Its runs, timed or not, include those on the perfect crystal, and the semilocal search for the defect's structures."]}}